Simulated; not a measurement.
{"formula": "Gd2O3", "space_group": "P-3m1", "property": "core-level binding energy in X-ray photoemission", "of": {"line": "O 1s"}, "method": {"name": "HSE06 without the valence electrons' spin–orbit coupling, with a core electron taken out of one atom in a supercell of 60 atoms, and the valence electrons relaxed (ΔSCF)", "program": "dft", "known_error": "In our tests without moments, this calculation in HSE06 missed 25 measured lines of B to Ti by 0.45 eV on average, mostly on the low side."}, "notes": ["The spins were started in the crystal's antiferromagnetic order.", "The hole leaves the supercell charged. The DFT code adds 0.42 eV for its periodic images, with the electrons' permittivity of 4.9 to 5.1 that it gives in PBEsol.", "Counted from the valence band's top, an energy tells as much of that top as of the atom's charge, and a spectrum that is counted from the Fermi level would lie higher.", "The sites of O are numbered as the structure lists them, and a value without a site is the mean over its atoms.", "The energies are the calculation's own, with no measured line to set their scale. In the supercell, the DFT code's search for a lower state of the electrons was off. Satellites, vibrations and surfaces are left out.", "The remaining notes are on the crystal's structure and ground state.", "A real form can lie above another if it is made at high pressure or temperature. DFT can also misrank two forms, as r²SCAN puts rutile above anatase, and hcp Co above bcc.", "The gap in r²SCAN is typically 20 to 30% too narrow, by our tests.", "r²SCAN can choose the wrong magnetic order, or give one to a crystal that really has none."], "caution": "The crystal's structure or ground state is in some doubt; see the notes after the results.", "values": {"binding_energy_from_the_valence_band_top_eV": 526.12, "binding_energy_from_the_valence_band_top_by_site_eV": {"O1": 525.95, "O2": 526.21}, "counted_from": "the valence band's top"}, "structure": {"cell": {"a": 3.726, "c": 5.902}, "sites": [["Gd", "2d", "1/3", "2/3", 0.2481], ["O", "1a", 0, 0, 0], ["O", "2d", "1/3", "2/3", 0.6457]], "relaxed_in": "r²SCAN", "starting_structure": "a calculated one from the Materials Project"}, "ground_state": {"method": "r²SCAN", "program": "dft", "energy_above_hull_meV_per_atom": 30, "magnetic_order": "antiferromagnetic"}, "notes_on_the_results": {"notes": ["The same calculation in plain r²SCAN gives a mean of 527.56 eV. Part of that difference is the core's own, and alike in all of the element's crystals.", "The remaining notes are on the crystal's structure and ground state.", "The crystal lies 30 meV per atom above another structure of this formula, a measured one (COD 4004084) in space group Ia-3."]}, "run_times": {"this_property": ["HSE06 single point (10 atoms, 48 k-points, spin-polarised): 16 s on 16 vCPUs (AMD EPYC).", "PBEsol DFPT permittivity and Born charges with their ground state (10 atoms, 60 k-points, 240-point k-mesh for the field's response in a reduced basis, spin-polarised): 2.5 min on 16 vCPUs (AMD EPYC).", "pydefect, image-charge correction: 1 s on 4 vCPUs (AMD EPYC).", "HSE06 ΔSCF core-level binding energy from a ground state and a core-hole run, 2 runs (60 atoms, 9 k-points, spin-polarised): 22 to 23 min each on 32 vCPUs (AMD EPYC).", "r²SCAN single point (10 atoms, 54 k-points, spin-polarised): 23 s on 4 vCPUs (AMD EPYC).", "r²SCAN ΔSCF core-level binding energy from a ground state and a core-hole run, 2 runs (60 atoms, 9 k-points, spin-polarised): 2.9 to 3.0 min each on 16 vCPUs (AMD EPYC).", "Together these used 26 vCPU-hours."]}}